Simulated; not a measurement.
{"formula": "Hf2ZrZn9", "space_group": "R-3m", "property": "magnetic ground state among collinear orders", "method": {"name": "r²SCAN", "program": "dft", "known_error": "On metals with no moment on V to Ni or in an f shell in our tests, it told rightly whether a magnet has a net moment or is an antiferromagnet in 4 of 7, gave moments to 7 of 18 that have no magnetic order, and made weak magnets' moments several times too large. Its competing phases and elements may have used any of our builds. Put on one zero, their energies agreed within 0.13 meV per atom in nine of ten, but about one magnetic run in fifty ended in another state."}, "notes": ["The moments are spins alone, and a site's is that within a sphere whose radius is about 0.4 of its atom's shortest bond.", "The values with spin–orbit coupling rest on a further run, with no atom moved and the spins started along c. All the others leave it out."], "caution": "Some of these results are doubtful; see the notes after them.", "structure": {"cell": {"a": 5.168, "c": 24.39}, "sites": [["Hf", "6c", 0, 0, 0.1412], ["Zr", "3a", 0, 0, 0], ["Zn", "3b", 0, 0, 0.5], ["Zn", "6c", 0, 0, 0.3348], ["Zn", "18h", 0.163, 0.837, 0.249]], "relaxed_in": "r²SCAN", "starting_structure": "a calculated one from the Alexandria database"}, "values": {"magnetic_order": "ferromagnetic", "kind_of_order_is_decided_in_this_method": true, "net_moment_μB_per_formula_unit": 1.57, "magnetisation_T": 0.097, "site_moments_μB": {"Hf": 0.32, "Zr": 0.25}, "spin_polarisation_at_fermi_level_percent": -37, "with_spin_orbit": {"sizes_of_spin_moments_μB": {"Hf": 0.32, "Zr": 0.27}, "net_spin_moment_μB_per_formula_unit": 1.64}, "without_it_on_the_same_k_points": {"sizes_of_spin_moments_μB": {"Hf": 0.33, "Zr": 0.27}, "net_spin_moment_μB_per_formula_unit": 1.67}, "list_of_orders": [{"order": "parallel spins", "energy_meV_per_magnetic_atom": 0}, {"order": "spins opposed in 1/3 of the Hf–Hf pairs at 3.23 Å and 2/3 of the Zr–Zr pairs at 5.17 Å", "energy_meV_per_magnetic_atom": 8.0}, {"order": "another order (0.1 μB on Hf and 0.4 μB on Zr)", "energy_meV_per_magnetic_atom": 8.8}]}, "ground_state": {"method": "r²SCAN", "program": "dft", "energy_above_hull_meV_per_atom": 5}, "notes_on_the_results": {"notes": ["By their coarse meshes of k-points, the list's energies can be several meV off.", "The polarisation is averaged over about 0.1 eV, and is negative since it favours the minority spin.", "DFT often gives a metal weak moments that the real one lacks, so this one's may not be real.", "This is the lowest state found from ten collinear starts. The list's distances and energies, per Hf or Zr atom, are from rougher runs with fewer k-points, on the structure relaxed from parallel spins. With the two compared states relaxed and with the full k-points, the best other state lies 5.7 meV per Hf or Zr atom higher. The list leaves out further states, from +8.9 up."]}}